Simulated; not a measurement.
{"formula": "RbK3In2Br6", "space_group": "C2/m", "property": "refractive index and optical absorption", "method": {"name": "r²SCAN+rVV10 by independent particles, moved to HSE06's gap, without excitons, local fields, phonons or spin–orbit coupling", "program": "dft", "known_error": "In our tests on 54 crystals with direct gaps over 1.2 eV, it missed the refractive index measured below the gap by 3% on average, while Abbe numbers were about a quarter too high, and absorption near the edge was often only half the measured."}, "notes": ["The onsets share the error of HSE06's gap. In our tests on 31 oxides and halides of Zn, Cd, Ga, In, Ge, Sn or Sb, HSE06's gap was nearly always narrower than the measured one, by 0.55 eV on average.", "Coordinates of k are in the reciprocal axes of the conventional cell.", "The remaining notes are on the crystal's structure and ground state.", "The gap of a halide in r²SCAN+rVV10 is typically 25 to 35% too narrow, by our tests."], "structure": {"cell": {"a": 20.42, "b": 4.653, "c": 9.38, "beta": 104.08}, "sites": [["Rb", "2a", 0, 0, 0], ["K", "2c", 0, 0, 0.5], ["K", "4i", 0.3332, 0, 0.168], ["In", "4i", 0.3324, 0, 0.6655], ["Br", "4i", 0.1661, 0, 0.5857], ["Br", "4i", 0.1701, 0, 0.0816], ["Br", "4i", 0.4989, 0, 0.2594]], "relaxed_in": "r²SCAN+rVV10", "starting_structure": "a calculated one from the Alexandria database"}, "values": {"refractive_index_at_long_wavelengths": 1.84, "electronic_permittivity": 3.39, "refractive_index_at_589_nm": 1.91, "refractive_index_at_589_nm_by_polarisation": {"along b": 1.9, "at 46° from c": 1.91, "at 32° from a": 1.91}, "birefringence_at_long_wavelengths": 0.009, "birefringence_at_589_nm": 0.011, "abbe_number": 17, "onset_of_direct_absorption_at_1_per_μm_eV": 3.86, "onset_above_band_gap_eV": 0.04, "onset_of_direct_absorption_at_10_per_μm_eV": 4.25, "direct_absorption_at_589_nm_per_μm": 0, "efficiency_of_an_ideal_solar_cell_0.5_μm_thick_by_direct_absorption_percent": 0.2}, "ground_state": {"method": "r²SCAN+rVV10", "program": "dft", "energy_above_hull_meV_per_atom": 37, "magnetic_order": "none"}, "notes_on_the_results": {"notes": ["Every transition is moved up by 0.50 eV, which makes the least direct gap 3.81 eV, as in HSE06. That is also its band gap.", "The transition across r²SCAN+rVV10's least direct gap, at the zone-boundary point k = (1, 0, −0.5), is allowed: its Kane energy 2|p|²/m is 1.68 eV, as a mean over polarisations.", "Some polarisation reaches 1 per μm at 3.81 eV, and at 4.21 eV all of them do, a spread of 0.40 eV. The first polarisation lies at 29° from c and the last along b, 90° apart.", "Up to 11 eV, the mean ε₂, smoothed by 0.1 eV, has peaks of 3.2 at 4.4 eV, 5.0 at 6.0 eV, 4.0 at 7.2 eV and 2.8 at 8.9 eV."]}, "run_times": {"this_property": ["HSE06 single point with band energies (12 atoms, 15 k-points, bands at 6 k-points): 19 s on 16 vCPUs (Intel Xeon).", "r²SCAN+rVV10 single point with independent-particle optics (12 atoms, 36 k-points, 126 bands, k·p interpolation between the k-points): 63 s on 4 vCPUs (Intel Xeon).", "r²SCAN+rVV10 single point with independent-particle optics (12 atoms, 36 k-points, 1 k-point for the optics, 30 empty bands): 41 s on 4 vCPUs (Intel Xeon).", "Together these used 12 vCPU-minutes."]}}